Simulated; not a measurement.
{"formula": "CoRhAs", "space_group": "Pnma", "property": "magnetic moments under pressure", "method": {"name": "r²SCAN, from cells of slightly less and more volume with the shape and atoms relaxed, at 0 K", "program": "dft", "known_error": "In our tests of r²SCAN on three strongly magnetic metals, the net moment's fall with pressure was within 12% of the measured one in two of them, but three times too small in YFe₂, and in 29 crystals whose d ln m/d ln V was 1 or more, another meta-GGA found no magnetic order in half, and typically differed by a factor of two in the rest."}, "notes": ["The remaining notes are on the crystal's structure and ground state.", "A real form can lie above another if it is made at high pressure or temperature. DFT can also misrank two forms, as r²SCAN puts rutile above anatase, and hcp Co above bcc.", "r²SCAN puts the magnetic metals Cr, Fe and Co too low in energy beside many of their compounds, so one that has been made can seem unstable, most of all where that element is among its competing phases.", "r²SCAN can give a metal moments that are too large, or that the real one lacks, and can choose the wrong order."], "caution": "The crystal's structure or ground state is in some doubt; see the notes after the results.", "structure": {"cell": {"a": 5.992, "b": 3.74, "c": 6.924}, "sites": [["Co", "4c", 0.1396, 0.25, 0.0605], ["Rh", "4c", 0.036, 0.25, 0.6674], ["As", "4c", 0.2634, 0.25, 0.3731]], "relaxed_in": "r²SCAN", "starting_structure": "a measured one from the Crystallography Open Database"}, "values": {"log_moment_slope_with_log_volume": 2.51, "hydrostatic_bulk_modulus_GPa": 201}, "ground_state": {"method": "r²SCAN", "program": "dft", "energy_above_hull_meV_per_atom": 115, "magnetic_order": "ferromagnetic"}, "notes_on_the_results": {"notes": ["With 2% less and more volume (steps of 0.02 in ln V), and the shape and atoms relaxed, in the same magnetic order, the pressure changes by +4.23 and −3.80 GPa, which is a bulk modulus of 201 GPa. Each 1% of volume changes a by 0.49%, b by 0.29% and c by 0.23%.", "The integral of the spin density's size, which is 0.36 μB per atom, changes by −5.13% when squeezed and by +4.92% when stretched, so d ln m/d ln V is 2.51. The net moment changes by −0.041 and +0.037 μB per formula unit.", "The remaining notes are on the crystal's structure and ground state.", "Another structure of this formula, one built by analogy with a form of NiRhAs, in space group P4/nmm, lies 6 meV per atom below the crystal."]}, "run_times": {"this_property": ["r²SCAN relaxation in a fixed cell, 8 runs (12 atoms, 540 k-points, spin-polarised): from 29 s (2 steps) to 68 s (4 steps) on 16 vCPUs (AMD EPYC), summing to 6.0 min."]}}